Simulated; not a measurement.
{"defect": "a dangling bond on Ga, backed by three As", "passivant": "Mg in place of the Ga", "place": "0.8 Å into the In₀.₅Ga₀.₅As from interface 2, the lower (110) face of In₀.₅Ga₀.₅As under Al₂O₃", "stack": "Al₂O₃ on In₀.₅Ga₀.₅As(110)", "series": ["one dangling bond's passivants (at H118, a dangling bond on Ga, backed by three As) in a stack of Al₂O₃ on In₀.₅Ga₀.₅As(110), by the passivant"], "model": "The clean cell has 262 atoms and is 11.8 × 12.5 Å in the plane. It repeats 18 Å of In₀.₅Ga₀.₅As and 12 Å of amorphous Al₂O₃, with no vacuum. The cell is a periodic stack of 18 Å of In₀.₅Ga₀.₅As(110), at its own r²SCAN lattice in the plane, and 12 Å of amorphous Al₂O₃, of about 3.2 g/cm³. The alloy is ordered, with In and Ga in alternate (110) planes, and Ga in the outer ones. The channel's two faces have 8 Ga–O, 4 As–Al, 2 Ga–H and 2 As–H bonds. The film has just enough oxygen to close every shell. The learned potentials NEP89 and PET-MAD melted the film and cooled it over about 110 ps, with restraints that kept the faces' chosen bonds, the layers and a small dipole, and kept it from crystallising. It was chosen from several such quenches for a clean gap and a weak field in the channel, in r²SCAN. r²SCAN made and undid 12 defects in it, to let it settle, and relaxed its atoms and its period. A real interface has many local structures, and this is only one model. Its faces' As was allowed to bond to the film's metal but not to O, which sets a large dipole. Six As and two Ga atoms there are threefold. In HSE06 the film's bands, and probably its defects' levels with them, lie 1.5 eV lower against the channel than on a cation-terminated (001) face, and the barrier for electrons is 1.2 eV in place of 2.8. Measured barriers are nearer the latter.", "method": "Plane-wave PAW DFT in our DFT code, with waves that fade out about a cutoff of 510 eV and end at 561, the one k-point (¼, ¼, ¼) and 0.01 eV of Gaussian smearing. The meta-GGA r²SCAN and the screened hybrid HSE06 each relaxed all the atoms, at a fixed lattice. The learned potential PET-MAD, which knows no charge, relaxed 9 starts of the bare defect and 11 with the passivant, and proposed their forms. Rough neutral single points, and then the relaxed states' orbitals, suggested which charges could be stable with the Fermi level between about -1.6 and 2.2 eV on HSE06's scale below. No charge past ±4 was tried, nor past ±2 in a cell that differs from the clean one only by an O atom or an added H. r²SCAN relaxed the likeliest forms, and any that were built by rule, with the charge +1, 0 or −1 when bare and +2, +1 or 0 with the passivant. HSE06 relaxed the lowest of them, and further starts. Each charge's lowest state was then solved again with a free spin and a search for lower electronic states. A charge counts only if it stays at the defect, and its periodic images are removed by this study's own solution of Komsa and Pasquarello's model for layered dielectrics. The single points are only of the charges that HSE06 holds. So small a cell can't show a shallow level. A layer's band edges are calculated apart, in the same functional on a k-mesh, and lined up by the potential at its inner atoms. They are the bulk material's, and lack a thin layer's confinement, though a monolayer's are those of the lone sheet. A crystal's have r²SCAN's shift from spin–orbit coupling, which nothing else has, and a glass's lie in the tails of its bands. No energy has vibrations or temperature.", "known_errors": "Against 10 measured activation energies of H₂'s reaction with dangling bonds and of the H's loss, with zero-point terms, HSE06 was 0.35 eV off on average (16% of their size). That missed our marks, but beat predicting no change between like cases. The others' mean misses were: HISS 0.36 eV (17%), r²SCAN 0.39 eV (18%). At the Si and Ge of a channel, its barriers counted from H₂ in the gas were on average 0.33 eV too low (21%), and its energies to free an H atom 0.48 eV too high (18%). Some of the measured barriers count from H₂ dissolved in the oxide, which could move that first error by 0.1 eV (6%) either way. Those are all in Si, SiGe, SiC or SiO₂, and no other material's, passivant's or step's energy was checked. r²SCAN's anharmonic X–H stretches were on average 2.6% from 12 measured ones, some of them on free surfaces. That failed our check, as it did no better between like cases than predicting no change. Against 10 measured levels of dangling bonds at Si and SiC under SiO₂, HSE06 was 0.58 eV off on average (28% of the gap). That failed our check, as it did no better between like cases than predicting no change. On Si its +1/0 levels were on average 0.31 eV too low (28%), and its 0/−1 levels 0.13 eV too high (12%). On SiC those of a C adatom over a second-layer C, which may not be the measured centre, were 2.01 eV too high (62%). Against 46 measured levels of main-group defects in bulk crystals, placed in the middle of such stacks' channels, HSE06 gave a value for 43, and was 0.13 eV off on average (7% of the gap). That missed our marks, but beat predicting no change between like cases. Against 24 measured levels of transition metals placed likewise, HSE06 was 0.18 eV off on average (13% of the gap). That passed our check. Against 9 measured levels in insulators, which are less surely assigned, HSE06 gave a value for 7, and was 0.54 eV off on average (8% of the insulator's calculated gap), mostly too low. That missed our marks, but beat predicting no change between like cases. Against 36 measured valence offsets at insulators, HSE06 was 0.73 eV off on average (36% of their size), mostly too low. That missed our marks, but beat predicting no change between like cases. HSE06's isotropic hyperfine couplings were a median of 22% from 9 measured ones. That missed our marks, but beat predicting no change between like cases. This stack's HSE06 barrier for holes from In₀.₅Ga₀.₅As into amorphous Al₂O₃, as a mean over its interfaces, is 1.04 eV (39%) over one laboratory's measurement. This stack's HSE06 barrier for electrons from the valence edge of In₀.₅Ga₀.₅As into amorphous Al₂O₃, as a mean over its interfaces, is 1.63 eV (48%) under the median of 2 laboratories' measurements. A 4×4 k-mesh moved r²SCAN's formation energies of seven defects by up to 0.03 eV (about 1%) in a stack on Si that is 12 Å wide, and a Si vacancy's by 0.18 eV (about 5%) in one of 11 Å. The search for forms had one round unless the method says two, and it can miss a lower one, above all in a glass. After one round, a harder search put some charge over 0.1 eV lower in r²SCAN in 18 of 70 random defects, by 0.55 eV on average (19% of those formation energies) and up to 1.3. After two, a third round did so in 8 of 50 others, by 0.47 eV on average (23% of those formation energies) and up to 1.0. A state with fewer than two unpaired electrons had our DFT code's light search for lower electronic states, and its standard one lowered none of 180 such states. In 139 defects, VASP's r²SCAN levels on the same structures differed by 0.02 eV on average (0.8% of the first layer's HSE06 gap). In 73 cases drawn at random, a wider search from another seed found a passivated form over 0.1 eV lower in r²SCAN for 21, by up to 3.44 eV (74% of its binding energy). In 69 cases, VASP's r²SCAN binding energy on the same structures differed by 0.03 eV on average (0.5%).", "notes": ["Bare: At a level outside the gap of In₀.₅Ga₀.₅As, one of the two charges would in time give its carrier to those bands. It stays at the defect here, since this thin cell's gap is wider or its own atoms hold it.", "With the passivant: Other charges were tried only in r²SCAN, which gave none that HSE06 took up. This cell can't show a shallow level."], "conventions": "Edges, levels and orbitals count from each functional's own valence edge of In₀.₅Ga₀.₅As, where that layer comes nearest to the bare defect. A built-in field makes that edge vary with depth, which moves any energy that changes the charge. A binding energy is what it takes to remove the passivant, and a reaction energy is negative where passivation gives energy off. A solid element has its r²SCAN structure, a dense k-mesh, and no spin unless it's Cr, Mn, Fe, Co or Ni. A hybrid's energy for a metal is a doubtful zero, as the program often warned there of an unstable state, and its search lowered Co and Ni by 0.1 to 0.3 eV an atom. An energy at an edge or at mid-gap has the Fermi level there in In₀.₅Ga₀.₅As, and each defect in its lowest held charge. Atoms keep their numbers in the clean stack, added ones follow those, and z runs across the layers. Each near atom is at its periodic image nearest the defect, so a bond may cross the cell's edge. An IAO charge is an atom's charge in our DFT code's intrinsic atomic orbitals.", "band_edges_eV": {"HSE06": {"In₀.₅Ga₀.₅As": {"valence": 0.0, "conduction": 0.52}, "amorphous Al₂O₃": {"valence": -3.28, "conduction": 2.16}}, "HISS": {"In₀.₅Ga₀.₅As": {"valence": 0.0, "conduction": 0.84}, "amorphous Al₂O₃": {"valence": -3.83, "conduction": 2.68}}, "TASK": {"In₀.₅Ga₀.₅As": {"valence": 0.0, "conduction": 0.83}, "amorphous Al₂O₃": {"valence": -2.86, "conduction": 3.26}}, "r²SCAN": {"In₀.₅Ga₀.₅As": {"valence": 0.0, "conduction": 0.19}, "amorphous Al₂O₃": {"valence": -2.64, "conduction": 1.74}}, "G₀W₀ from HSE06, in the bulk crystal, on HSE06's scale, with no like correction to the defect's levels": {"known_error": "G₀W₀'s edges aren't shown to be better than the hybrids'. It has no vertex terms or vibrations, its gap of Si is 1.41 eV, or 26% over the 1.12 measured at room temperature, and a start from r²SCAN made seven crystals' gaps 6 to 15% narrower.", "In₀.₅Ga₀.₅As": {"valence": -0.53, "conduction": 0.14}}}, "reaction_energy_at_mid-gap_eV": {"exchanging atoms with hcp Mg and α-Ga": {"HSE06": -0.28, "HISS": -0.38, "r²SCAN": -0.46}}, "effect on the gap of In₀.₅Ga₀.₅As": {"bare, it has the charge +1 across the gap, as a fixed charge or an ionised donor; with the passivant, it is neutral across the gap": ["HSE06", "HISS", "r²SCAN"]}, "lowest_held_charges_as_the_Fermi_level_rises_through_that_gap": {"bare": {"HSE06": ["+1"], "HISS": ["+1"], "TASK": ["+1"], "r²SCAN": ["+1"]}, "passivated": {"HSE06": ["0"], "HISS": ["0"], "r²SCAN": ["0"]}}, "charge_transition_levels_eV": {"bare": {"+1/0": {"HSE06": 1.23, "HISS": 1.44, "TASK": 1.09, "r²SCAN": 0.91}, "0/−1": {"HSE06": 1.24, "HISS": 1.52, "TASK": 1.29, "r²SCAN": 0.99}}, "passivated": "No deep level was found."}, "agreement_of_the_functionals": {"all_give_the_reaction_with_the_elements_one_sign": true, "all_give_one_effect_on_the_gap": true}, "bare_at_mid-gap_in_HSE06": [{"charge": "+1", "net_spin_moment_mu_B": 0, "atoms": [{"atom": "Ga5", "bonds_angstrom": {"As17": 2.429, "As6": 2.46, "As1": 2.465}, "bond_angles_degrees": [113.7, 122.4, 122.9], "iao_charge": 0.24, "iao_charge_in_the_clean_stack": 0.08}], "largest_move_of_a_host_atom_angstrom": {"within 5 Å": 0.57, "beyond": 0.07}, "included_correction_for_periodic_images_eV": 0.06}], "passivated_in_HSE06": [{"charge": "0", "net_spin_moment_mu_B": 0, "atoms": [{"atom": "Mg263", "bonds_angstrom": {"As17": 2.567, "As6": 2.592, "As1": 2.598}, "bond_angles_degrees": [115.7, 119.9, 121.0], "iao_charge": 1.36}], "new_bonds_angstrom": {"As1–Mg263": 2.6, "As6–Mg263": 2.59, "As17–Mg263": 2.57}, "largest_move_of_a_host_atom_angstrom": {"within 5 Å": 0.22, "beyond": 0.09}, "included_correction_for_periodic_images_eV": 0.0, "near_atoms_angstrom": {"Mg263": [0.0, 0.0, 0.0], "As17": [1.79, -0.04, 1.84], "As6": [-1.23, 2.19, -0.63], "As1": [-1.21, -2.2, -0.67], "In15": [-2.47, 2.05, 1.69], "In18": [-2.53, -2.1, 1.6], "O233": [-0.31, 1.06, -3.72], "Ga27": [0.44, -0.05, 3.9], "O220": [-2.47, -0.62, -3.22], "Ga2": [-0.02, -4.12, 0.13], "Ga4": [-0.04, 4.14, 0.1], "In21": [3.36, 2.03, 1.75], "In24": [3.41, -2.06, 1.77], "As29": [-1.03, -2.07, 3.8], "As26": [-0.98, 2.01, 3.86], "As23": [-4.13, 0.0, 1.81], "O207": [2.22, -3.33, -2.14]}}], "charges_tried_and_not_held_with_the_passivant": {"r²SCAN": {"+2": "a hole lay in the stack's own filled states, wholly or in part", "+1": "the charge or a change of bonds went elsewhere in the stack"}}, "run_times": ["r²SCAN relaxation in our DFT code, 6 runs (261 to 262 atoms): 150 to 309 s each on 16 vCPUs (AMD EPYC).", "search of the defect's forms with the learned potential PET-MAD, 2 runs (261 atoms): 148 to 154 s each on 16 vCPUs (AMD EPYC, Intel Xeon).", "r²SCAN single point with a search for lower states in our DFT code, 4 runs (261 to 262 atoms): 119 to 190 s each on 32 vCPUs (AMD EPYC).", "r²SCAN rough single points on the proposed forms in our DFT code, 2 runs (261 atoms): 98 to 268 s each on 16 vCPUs (AMD EPYC, AMD EPYC 9755).", "r²SCAN relaxation in our DFT code, 3 runs (261 atoms): 173 to 274 s each on 32 vCPUs (AMD EPYC).", "HSE06 relaxation in our DFT code, 4 runs (261 to 262 atoms): 20 to 40 s each on one H200.", "HSE06 single point with a search for lower states in our DFT code, 4 runs (261 to 262 atoms): 54 to 59 s each on one H200.", "HISS single point with a search for lower states in our DFT code, 3 runs (261 atoms): 71 to 73 s each on one H200.", "HISS single point with a search for lower states in our DFT code, 2 runs (261 to 262 atoms): 84 to 85 s each on one H100.", "TASK single point with a search for lower states in our DFT code, 4 runs (261 to 262 atoms): 118 to 182 s each on 32 vCPUs (AMD EPYC, Intel Xeon).", "r²SCAN relaxation in our DFT code, 7 runs (261 atoms): 16 to 52 s each on one H100.", "r²SCAN single point with a search for lower states in our DFT code (261 atoms): 16 s on one H100.", "HSE06 relaxation in our DFT code (261 atoms): 22 s on one H100.", "HSE06 single point with a search for lower states in our DFT code (261 atoms): 57 s on one H100."]}